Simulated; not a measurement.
{"formula": "HfCuSi", "space_group": "Pnma", "property": "surface energy and work function", "of": {"face": "(1 0 0)", "terminations": ["Hf, with Hf at 0.12 Å beneath it as cut", "Cu, with Si at 0.32 Å beneath it as cut"]}, "method": {"name": "r²SCAN on a slab", "program": "dft", "known_error": "In our r²SCAN tests, work functions were 0.2 eV too low on average and up to 0.7 (37 faces of 16 crystals), and five elements' mean surface energies within 21% of measurement; compounds' are untested."}, "notes": ["The surface stress is rough: in our test on one face of a metal, it went from 0.8 to 1.9 N/m with the mesh and the thickness.", "The cut breaks 21.4 Hf–Cu (2.80 to 2.96 Å), 17.9 Hf–Si (2.74 to 2.79 Å), 7.1 Cu–Si (2.51 Å) and 7.1 Hf–Hf (3.31 Å) bonds per nm², for the two new faces together.", "The slab's two sides differ, so its energy and stress are their means, and any pair of numbers is in the order of the terminations.", "The slab is bare and stoichiometric. A learned potential (PET-OMat) chose its cut and starting positions, from which r²SCAN relaxed it, with its middle held. A reconstruction may have been missed, and no other thickness was tried.", "The values leave out spin–orbit coupling."], "structure": {"cell": {"a": 6.418, "b": 3.881, "c": 7.216}, "sites": [["Hf", "4c", 0.0096, 0.25, 0.1927], ["Cu", "4c", 0.1697, 0.25, 0.5769], ["Si", "4c", 0.2796, 0.25, 0.8987]], "relaxed_in": "r²SCAN", "starting_structure": "a calculated one from the Materials Project", "slab": {"atoms": 24, "thickness_A": 12.8, "surface_cell": {"a": 3.88, "b": 7.22, "gamma": 90.0}}}, "values": {"mean_surface_energy_J_per_m2": 2.26, "work_function_eV": [3.71, 4.72], "mean_tensile_surface_stress_averaged_over_directions_N_per_m": 1.7, "outer_atoms_move_out_from_slab_middle_A": [{"Hf": -0.11}, {"Cu": -0.26}]}, "ground_state": {"method": "r²SCAN", "program": "dft", "energy_above_hull_meV_per_atom": 0, "magnetic_order": "none"}, "run_times": {"this_property": ["The learned potential PET-OMat, first guess at the structure, which DFT may not use (12 atoms): 28 s on 4 vCPUs (AMD EPYC).", "The learned potential PET-OMat, screening and relaxations of candidate slabs, 3 runs (at most 112 atoms): from 42 s (1 face) to 3.1 min (13 faces) on 16 vCPUs, summing to 4.6 min.", "r²SCAN relaxation in a fixed cell (60 atoms, 20 k-points, cell with vacuum, 7 steps): 90 s on 16 vCPUs (AMD EPYC).", "r²SCAN single point (60 atoms, 48 k-points, cell with vacuum): 2.7 min on 16 vCPUs (AMD EPYC).", "r²SCAN single point, 2 runs (12 atoms): 93 s (1,134 k-points) and 2.9 min (1,296 k-points) on 4 vCPUs (Intel Xeon).", "r²SCAN relaxation in a fixed cell, 2 runs (24 atoms, cell with vacuum): 34 s (60 k-points, 4 steps) and 49 s (50 k-points, 6 steps) on 16 vCPUs (AMD EPYC).", "r²SCAN single point, 3 runs: from 21 s (12 atoms, 1,232 k-points) to 55 s (24 atoms, 112 k-points, cell with vacuum) on 16 vCPUs (AMD EPYC), summing to 1.8 min.", "Together these used 3.5 vCPU-hours.", "These runs were for 3 cuts of its faces together."]}}